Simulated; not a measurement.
{"formula": "MoSi2", "space_group": "I4/mmm", "property": "the elastic constants, and the bulk, shear and Young's moduli", "method": {"name": "small strains, starting from the crystal as relaxed in r²SCAN+D3", "program": "our DFT code", "run_in": "r²SCAN+D3", "as_run": ["Our DFT code strained the relaxed crystal, in r²SCAN+D3."], "in_general": "The cell is strained slightly along each independent direction, its atoms are relaxed, and the elastic constants are read from the stresses, in the ground state's own method and magnetic order. The moduli are Hill's means for a dense polycrystal at 0 K. They say how a perfect crystal gives at first, and nothing of when it yields or breaks. Our DFT code, VASP or ABINIT gives the forces and stresses, and our own scripts fit the constants to them. Outside our DFT code they also relax the atoms, and they correct VASP's stress for its cutoff."}, "notes": ["Our DFT code strained the relaxed crystal, in r²SCAN+D3."], "structure": {"cell": {"a": 3.184, "c": 7.786}, "sites": [["Mo", "2a", 0, 0, 0], ["Si", "4e", 0, 0, 0.3351]], "relaxed_in": "r²SCAN+D3", "starting_structure": "a measured one from the Crystallography Open Database"}, "values": {"bulk_modulus_in_GPa": 228, "shear_modulus_in_GPa": 204, "Young's_modulus_in_GPa": 472}, "notes_on_the_results": {"notes": ["Elastic constants in GPa (atoms relaxed under strains of about 2%, x along a and y in the plane of a and b): C₁₁ = 434, C₁₂ = 121, C₁₃ = 97.3, C₃₃ = 563, C₄₄ = 222, C₆₆ = 215.", "A polycrystal, by Hill's mean: bulk modulus 228 GPa, shear modulus 204 GPa, Young's modulus 472 GPa, Poisson's ratio 0.16."]}, "run_times": {"this_calculation": ["Our DFT code, r²SCAN+D3 relaxation in a fixed cell for the elastic constants, 4 runs (3 atoms, 23×23×23 k-mesh, 3 steps): 14 to 31 s each on 16 vCPUs, summing to 94 s."]}}